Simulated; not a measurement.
{"formula": "Ti4HgGaN2", "space_group": "P-6m2", "property": "orbital make-up of the electronic states", "method": {"name": "r²SCAN, with Löwdin's projections of the states", "program": "our DFT code", "known_error": "In our tests on 61 crystals, our DFT code and VASP agreed within 0.05 eV on a centre and 1 point on a share nine times in ten, but another choice of orbitals often changes a share by 10 to 60% of itself, and typically moves a centre by 0.1 eV, or by 0.3 for an early metal's d and 0.7 for a metal's p."}, "notes": ["Our DFT code projects the states on free atoms' orbitals, made orthogonal by Löwdin's method, and our own script averages over energy, so counts and shares are approximate.", "A shell's centre is the mean energy of the middle 80% of its filled states, over all its element's atoms, and its marks are the means around their 10% and 90% points. Its count includes its share of the bonds, so a formally empty shell has one too.", "What a shell has below the lowest energy that is counted, as in the 2s bands of N, O and F, is left out, so its count can be short.", "Energies are from the Fermi level, and states are counted down to −12 eV, or −17 for Hg 5d and Ga 4s. A shell may have gaps between its marks, so its centre is a mean and needn't be a level. Weight in a distant band can pull a mark far out, and the centre too.", "Densities of states are of both spins, and are converged to about 5%, except beside narrow peaks and in dips. Those at the Fermi level are averaged over about 0.1 eV, so beside a steep edge they take in its tail.", "The rest of the states lies in shells that aren't named, such as most elements' outer s, or in no orbital, as between the atoms. Most metals' empty p shells aren't projected on, so their neighbours' counts and shares take in part of that weight.", "These states are calculated without spin–orbit coupling, which would split Hg 5d."], "values": {"filled_shells": {"Ti 3d": {"electrons_per_atom": 2.8, "centre_eV": -2.51, "lower_mark_eV": -6.2, "upper_mark_eV": -0.4}, "Hg 5d": {"electrons_per_atom": 9.9, "centre_eV": -7.76, "lower_mark_eV": -8.6, "upper_mark_eV": -6.7}, "Ga 4s": {"electrons_per_atom": 1.2, "centre_eV": -6.3, "lower_mark_eV": -9.1, "upper_mark_eV": -3.1}, "Ga 4p": {"electrons_per_atom": 2.3, "centre_eV": -2.89, "lower_mark_eV": -7.3, "upper_mark_eV": -1.2}, "N 2p": {"electrons_per_atom": 4.1, "centre_eV": -5.62, "lower_mark_eV": -6.7, "upper_mark_eV": -4.8}}, "states_at_the_fermi_level_per_eV_per_atom": 0.45, "mean_states_per_eV_per_atom_in_ranges_from_the_fermi_level": {"−1.5 to 0 eV": 0.52, "−0.3 to 0 eV": 0.41, "0 to 0.3 eV": 0.47, "0 to 1.5 eV": 0.66}, "shares_at_the_fermi_level_percent": {"Ti 3d": 90, "Ga 4p": 2, "N 2p": 1, "Hg 5d": 1, "the rest": 6}, "states_at_the_fermi_level_per_eV_per_atom_of_its_element": {"Ti 3d": 0.8, "Hg 5d": 0.028, "Ga 4s": 0.007, "Ga 4p": 0.061, "N 2p": 0.021}}, "structure": {"cell": {"a": 3.04, "c": 13.502}, "sites": [["Ti", "2g", 0, 0, 0.3409], ["Ti", "2h", "1/3", "2/3", 0.1747], ["Hg", "1a", 0, 0, 0], ["Ga", "1d", "1/3", "2/3", 0.5], ["N", "2i", "2/3", "1/3", 0.256]], "relaxed_in": "r²SCAN", "starting_structure": "a calculated one from the Open Quantum Materials Database"}, "ground_state": {"method": "r²SCAN", "program": "our DFT code", "energy_above_hull_meV_per_atom": 4, "magnetic_order": "none"}, "notes_on_the_results": {"notes": ["Within 1.5 eV of the Fermi level the density of states, per eV and atom and averaged over about 0.1 eV, is highest (1.08) at +1.30 eV. Within 1.5 eV of the Fermi level it is lowest (0.35) at −0.25 eV."]}, "run_times": {"this_property": ["Our DFT code, r²SCAN single point with density of states (8 atoms, 507 k-points, 3,125-point k-mesh for the density of states): 27 s on 4 vCPUs (AMD EPYC)."]}}